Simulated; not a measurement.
{"formula": "Pr5Sn3", "space_group": "I4/mcm", "property": "orbital make-up of the electronic states", "method": {"name": "r²SCAN, with Löwdin's projections of the states", "program": "our DFT code", "known_error": "In our tests on 61 crystals, our DFT code and VASP agreed within 0.05 eV on a centre and 1 point on a share nine times in ten, but another choice of orbitals often changes a share by 10 to 60% of itself, and typically moves a centre by 0.1 eV, or by 0.3 for an early metal's d and 0.7 for a metal's p."}, "notes": ["Our DFT code projects the states on free atoms' orbitals, made orthogonal by Löwdin's method, and our own script averages over energy, so counts and shares are approximate.", "A shell's centre is the mean energy of the middle 80% of its filled states, over all its element's atoms, and its marks are the means around their 10% and 90% points. Its count includes its share of the bonds, so a formally empty shell has one too.", "Energies are from the Fermi level, and states are counted down to −17 eV. A shell may have gaps between its marks, so its centre is a mean and needn't be a level. Weight in a distant band can pull a mark far out, and the centre too.", "Densities of states are of both spins, and are converged to about 5%, except beside narrow peaks and in dips. Those at the Fermi level are averaged over about 0.1 eV, so beside a steep edge they take in its tail.", "The rest of the states lies in shells that aren't named, such as most elements' outer s, or in no orbital, as between the atoms. Most metals' empty p shells aren't projected on, so their neighbours' counts and shares take in part of that weight.", "The d shell of Pr is wide enough to take in part of the neighbours' states, so its weight in the filled states and at the Fermi level can be too high.", "These states are calculated without spin–orbit coupling, which would split Sn 5p.", "The remaining notes are on the crystal's structure and ground state.", "Pr is calculated as trivalent, with its 4f electrons held in the core, so their moment and levels are left out. Its PAW file is pslibrary's, regenerated with an added f projector that was set by agreement with VASP.", "The ground state's values with spin–orbit coupling are our DFT code's without it, plus the changes that VASP finds in r²SCAN, since our DFT code can't add it with our PAW files that hold 4f electrons in the core.", "r²SCAN can give a metal moments that are too large, or that the real one lacks, and can choose the wrong order."], "values": {"filled_shells": {"Pr 5d": {"electrons_per_atom": 2.1, "centre_eV": -1.48, "lower_mark_eV": -4.8, "upper_mark_eV": -0.2}, "Sn 5s": {"electrons_per_atom": 1.4, "centre_eV": -7.12, "lower_mark_eV": -8.0, "upper_mark_eV": -5.6}, "Sn 5p": {"electrons_per_atom": 3.0, "centre_eV": -1.81, "lower_mark_eV": -3.1, "upper_mark_eV": -0.9}}, "states_at_the_fermi_level_per_eV_per_atom": 0.78, "mean_states_per_eV_per_atom_in_ranges_from_the_fermi_level": {"−1.5 to 0 eV": 0.82, "−0.3 to 0 eV": 0.7, "0 to 0.3 eV": 0.71, "0 to 1.5 eV": 0.84}, "shares_at_the_fermi_level_percent": {"Pr 5d": 85, "Sn 5p": 7, "Sn 5s": 1, "the rest": 6}, "states_at_the_fermi_level_per_eV_per_atom_of_its_element": {"Pr 5d": 1.06, "Sn 5s": 0.015, "Sn 5p": 0.15}}, "structure": {"cell": {"a": 12.631, "c": 6.399}, "sites": [["Pr", "4b", 0, 0.5, 0.25], ["Pr", "16k", 0.0826, 0.2154, 0], ["Sn", "4a", 0, 0, 0.25], ["Sn", "8h", 0.1602, 0.6602, 0]], "relaxed_in": "r²SCAN", "starting_structure": "a calculated one from the Materials Project"}, "ground_state": {"method": "r²SCAN", "program": "our DFT code", "energy_above_hull_meV_per_atom": 0, "magnetic_order_without_4f_moments": "ferromagnetic"}, "notes_on_the_results": {"notes": ["Within 1.5 eV of the Fermi level the density of states, per eV and atom and averaged over about 0.1 eV, is highest (1.64) at the lower end of that range. Within 1.5 eV of the Fermi level it is lowest (0.38) at −0.55 eV."]}, "run_times": {"this_property": ["Our DFT code, r²SCAN single point with density of states (16 atoms, 6×6×6 k-mesh, 12×12×12 k-mesh for the density of states, spin-polarised): 3.5 min on 16 vCPUs (AMD EPYC)."]}}